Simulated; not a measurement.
{"formula": "Rb3HTe2O8", "space_group": "C2/m", "property": "band gap", "method": {"name": "HSE06, without phonons or spin–orbit coupling, but for the values that name the coupling", "program": "dft", "known_error": "In our tests on crystals other than halides to which it gave 4 to 6 eV, HSE06 missed 14 measured band gaps by 0.4 eV on average, nearly always too narrow, and 28 edges of absorption by as much, either way."}, "notes": ["The change that spin–orbit coupling makes to the gap is from HSE06 made self-consistent with it.", "Coordinates of k are in the reciprocal axes of the conventional cell."], "values": {"band_gap_eV": 4.56, "gap_type": "indirect, but nearly direct", "valence_top_at": "zone-boundary point k = (0, 0, 0.5)", "conduction_bottom_at": "Γ", "least_direct_gap_eV": 4.58, "least_direct_gap_at": "Γ", "band_gap_with_spin_orbit_eV": 4.56, "least_direct_gap_with_spin_orbit_eV": 4.59}, "structure": {"cell": {"a": 10.999, "b": 6.303, "c": 8.402, "beta": 114.91}, "sites": [["Rb", "2a", 0, 0, 0], ["Rb", "4i", 0.1973, 0, 0.6004], ["H", "2b", 0, 0.5, 0], ["Te", "4i", 0.4244, 0, 0.2363], ["O", "4i", 0.2689, 0, 0.2609], ["O", "4i", 0.3886, 0, 0.9978], ["O", "8j", 0.0218, 0.2608, 0.3201]], "relaxed_in": "r²SCAN", "starting_structure": "a calculated one, made by putting other elements into a structure from the Materials Project or the Crystallography Open Database and relaxing it with the learned potential PET-OMat"}, "ground_state": {"method": "r²SCAN", "program": "dft", "energy_above_hull_meV_per_atom": 57, "band_gap_eV": 3.34, "band_gap_with_spin_orbit_eV": 3.34, "magnetic_order": "none"}, "run_times": {"this_property": ["HSE06 single point with band energies, 2 runs (14 atoms): 13 s (18 k-points, bands at 4 k-points) and 13 s (16 k-points, bands at 1 k-point) on 16 vCPUs.", "HSE06+SOC single point with band energies (14 atoms, 16 k-points, bands at 1 k-point): 1.8 min on 16 vCPUs (Intel Xeon).", "Together these used 35 vCPU-minutes."]}}